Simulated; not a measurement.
{"formula": "CdZnGe2As4", "space_group": "I-4", "property": "surface energy and band edges", "of": {"face": "(0 0 1)", "terminations": ["2 As, with ZnGe at 1.36 Å beneath it as cut", "CdGe, with 2 As at 1.47 Å beneath it as cut"]}, "method": {"name": "r²SCAN on a slab", "program": "dft"}, "notes": ["The cut breaks 5.9 Cd–As (2.61 Å) and 5.9 Ge–As (2.44 Å) bonds per nm², for the two new faces together.", "The slab's two sides differ, so its energy and stress are their means, and any pair of numbers is in the order of the terminations.", "The slab is bare and stoichiometric. A learned potential (PET-OMat) chose its cut."], "caution": "Some of these results are doubtful; see the notes after them.", "structure": {"cell": {"a": 5.818, "c": 11.29}, "sites": [["Cd", "2a", 0, 0, 0], ["Zn", "2c", 0, 0.5, 0.25], ["Ge", "2b", 0, 0, 0.5], ["Ge", "2d", 0, 0.5, 0.75], ["As", "8g", 0.2352, 0.2386, 0.6298]], "relaxed_in": "r²SCAN", "starting_structure": "a calculated one from the Open Quantum Materials Database", "slab": {"atoms": 32, "thickness_A": 22.6, "surface_cell": {"a": 5.82, "b": 5.82, "gamma": 90.0}}}, "values": {"mean_surface_energy_J_per_m2": null, "ionisation_energy_eV": null, "electron_affinity_eV": null}, "ground_state": {"method": "r²SCAN", "program": "dft", "energy_above_hull_meV_per_atom": 10, "magnetic_order": "none"}, "notes_on_the_results": {"notes": ["As cut, the slab seems to have an electric field inside, from a polar cut or from charge that passes between its sides, and it wasn't relaxed. Another termination of this face needn't have one. Such a field tilts a slab's levels, and makes its energy depend on its thickness. So its figures are unreliable, and none is given as a value.", "The remaining notes are on the crystal's structure and ground state.", "In r²SCAN, a gap as narrow as this crystal's is often half the real one, or less."], "on_the_method": {"known_error": "None applies, since it gives no value."}}, "run_times": {"this_property": ["The learned potential PET-OMat, first guess at the structure, which DFT may not use (8 atoms): 8 s on 4 vCPUs (AMD EPYC).", "The learned potential PET-OMat, screening and relaxations of candidate slabs, 3 runs (at most 128 atoms): from 53 s (1 face) to 3.6 min (14 faces) on 16 vCPUs, summing to 5.7 min.", "r²SCAN relaxation in a fixed cell (32 atoms, 8 k-points, cell with vacuum, 5 steps): 1.8 min on 4 vCPUs (Intel Xeon Platinum 8488C).", "r²SCAN single point (32 atoms, 15 k-points, cell with vacuum): 28 s on 16 vCPUs (AMD EPYC).", "r²SCAN single point, 2 runs (8 atoms): 18 s (180 k-points) and 21 s (225 k-points) on 4 vCPUs (AMD EPYC).", "r²SCAN relaxation in a fixed cell, 7 runs (cell with vacuum): from 36 s (24 atoms, 16 k-points, 6 steps) to 1.9 min (64 atoms, 8 k-points, 7 steps) on 16 vCPUs (AMD EPYC), summing to 9.7 min.", "r²SCAN single point, 20 runs: from 16 s (16 atoms, 90 k-points) to 3.0 min (64 atoms, 50 k-points, cell with vacuum) on 16 vCPUs (AMD EPYC), summing to 22 min.", "r²SCAN single point, 3 runs: from 29 s (8 atoms, 150 k-points) to 41 s (32 atoms, 6 k-points, cell with vacuum) on 4 vCPUs (AMD EPYC), summing to 1.8 min.", "r²SCAN single point with band energies, 4 runs (cell with vacuum): from 86 s (40 atoms, 25 k-points, bands at 20 k-points) to 3.6 min (64 atoms, 15 k-points, bands at 22 k-points) on 16 vCPUs (AMD EPYC), summing to 10 min.", "r²SCAN single point with band energies, 2 runs (8 atoms, bands at 1 k-point): 9 s (5×5×5 k-mesh) and 10 s (75 k-points) on 4 vCPUs (AMD EPYC).", "HSE06 single point with band energies (8 atoms, 75 k-points, bands at 1 k-point): 22 s on 16 vCPUs (AMD EPYC).", "HSE06 single point, 4 runs (cell with vacuum): from 78 s (24 atoms, 9 k-points) to 4.3 min (48 atoms, 6 k-points) on 16 vCPUs (AMD EPYC), summing to 11 min.", "Together these used 16 vCPU-hours.", "These runs were for 5 cuts of its faces together."]}}